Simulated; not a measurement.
{"formula": "Y1.5In4.5WO12", "space_group": "R-3", "property": "random alloy", "of": {"alloy": "(Y1-xInx)6WO12", "x": 0.75}, "method": {"name": "r²SCAN on a special quasirandom cell of 114 atoms, at 0 K and without the entropy of mixing; the gap is HSE06's without spin–orbit coupling, self-consistent on one k-point, plus what a dense mesh adds in the end members, and with degenerate band edges averaged", "program": "The DFT code, and icet 4.0 for the arrangement", "known_error": "In our tests on 25 oxides of early transition metals to which it gave 2 to 4 eV, HSE06 missed the measured gap, mostly an edge of absorption, by 0.4 eV on average, and was usually too wide."}, "notes": ["The distances are means over each shared site's 6 nearest atoms."], "caution": "Some of these results are doubtful; see the notes after them.", "structure": {"cell": {"a": 9.599, "c": 9.045}, "sites": [[{"Y": 0.25, "In": 0.75}, "18f", 0.0354, 0.2503, 0.6448], ["W", "3a", 0, 0, 0], ["O", "18f", 0.0218, 0.2198, 0.3957], ["O", "18f", 0.0222, 0.1776, 0.8829]], "relaxed_in": "r²SCAN", "starting_structure": "one between the relaxed Y6WO12 and In6WO12, both begun in the structure of Y6WO12, which is a measured one from the Crystallography Open Database"}, "values": {"band_gap_eV": 3.99, "band_gap_with_spin_orbit_eV": 3.99, "gap_type": null, "bowing_at_this_x_eV": null, "end_members_gaps_in_this_structure_eV": {"Y6WO12": 4.56, "In6WO12": 3.7}, "mixing_energy_meV_per_atom": 9.3, "interaction_parameter_eV_per_shared_site": 0.157, "formation_energy_eV_per_atom": -2.353, "density_g_per_cm3": 7.08, "volume_Å3_per_atom": 12.66, "volume_above_vegards_law_percent": 0.4, "mean_nearest_neighbour_distances_Å": {"Y–O": 2.28, "In–O": 2.21}}, "ground_state": {"method": "r²SCAN", "program": "dft", "energy_above_hull_meV_per_atom": 46}, "notes_on_the_results": {"notes": ["The valence top has only 44% of its weight at Γ, unlike an end member's, so the gap counts as neither direct nor indirect. It may be narrower in a larger cell.", "The bowing has no value, since a band edge is unlike the end members'. Taken as they stand, the gaps would give 0.06 eV.", "That figure is of the gap at Γ, which is 4.84 eV in Y6WO12 and 3.72 in In6WO12.", "Among measured and predicted phases the hull is of In2O3 (Ia-3), Y2WO6 (P2/c) and Y2W3O12 (C2/c), and lies 37 meV per atom below the end members in this structure, from which the mixing energy is taken.", "The structure is the supercell's average, in Y6WO12's symmetry, and the atoms lie up to 0.21 Å from its sites. A learned potential took the relaxation's first steps, and DFT finished it.", "The formation energy is relative to hcp Y (ferromagnetic in r²SCAN, unlike the real metal; the moments lower that metal by about 40 meV per Y atom), tetragonal In, bcc W and O₂ molecules."]}, "run_times": {"this_property": ["r²SCAN single point (19 atoms, 54 k-points, spin-polarised): 3 s on one H100 GPU.", "r²SCAN single point, 2 runs (19 atoms): 7 s (3×3×3 k-mesh) and 14 s (160 k-points) on 4 vCPUs.", "r²SCAN relaxation (19 atoms, 54 k-points, 5 steps): 10 s on 16 vCPUs (AMD EPYC).", "r²SCAN single point with band energies, 2 runs (19 atoms, 54 k-points): 7 s (bands at 63 k-points) and 8 s (bands at 53 k-points) on 16 vCPUs (AMD EPYC).", "r²SCAN single point with band energies (19 atoms, 54 k-points, bands at 15 k-points): 10 s on 4 vCPUs (AMD EPYC).", "r²SCAN+SOC single point with band energies (19 atoms, 3×3×3 k-mesh, bands at 12 k-points): 10 s on 16 vCPUs (AMD EPYC).", "The learned potential PET-MAD, first guess at the structure, which DFT may not use (19 atoms): 14 s on 4 vCPUs (Intel Xeon).", "r²SCAN single point, 5 runs (19 atoms): from 11 s (48 k-points) to 18 s (54 k-points, spin-polarised) on 4 vCPUs, summing to 70 s.", "r²SCAN relaxation, 2 runs: 7 s (19 atoms, 54 k-points, 4 steps) and 84 s (114 atoms, 2×2×2 k-mesh, 5 steps) on 16 vCPUs (AMD EPYC).", "r²SCAN relaxation, 2 runs (19 atoms): 9 s (28 k-points, 2 steps) and 19 s (54 k-points, 8 steps) on 4 vCPUs (AMD EPYC).", "r²SCAN single point with band energies, 2 runs: 9 s (19 atoms, 54 k-points, bands at 62 k-points) and 64 s (114 atoms, 1 k-point, bands at 13 k-points) on 16 vCPUs (AMD EPYC).", "r²SCAN single point with band energies, 3 runs (19 atoms, bands at 6 k-points): from 6 s (6 k-points) to 8 s (54 k-points) on 4 vCPUs (AMD EPYC), summing to 21 s.", "The learned potential PET-MAD, relaxations of the shaken end members, with the choice of their supercell (114 atoms): 49 s on 4 vCPUs (Intel Xeon).", "HSE06 single point with band energies, 4 runs (19 atoms, bands at 6 k-points): from 19 s (3×3×3 k-mesh) to 40 s (6 k-points) on 16 vCPUs (AMD EPYC), summing to 2.1 min.", "icet and the learned potential PET-MAD, search for a special quasirandom structure, and its relaxation to start DFT from (114 atoms): 1.9 min on 4 vCPUs (AMD EPYC).", "r²SCAN+SOC single point with band energies, 2 runs: 8 s (19 atoms, 6 k-points, bands at 6 k-points) and 53 s (114 atoms, 1 k-point, bands at 1 k-point) on 16 vCPUs (AMD EPYC).", "r²SCAN+SOC single point with band energies (19 atoms, 6 k-points, bands at 6 k-points): 19 s on 4 vCPUs (AMD EPYC).", "HSE06 single point with unfolded bands (114 atoms, 1 k-point, bands at 6 k-points): 50 min on 16 vCPUs (AMD EPYC).", "Together these used 15 vCPU-hours and 3 s of an H100.", "Of these, the runs added for a random alloy's supercell (methods run: r²SCAN, a learned potential, HSE06, r²SCAN+SOC) used 15 vCPU-hours and 3 s of an H100.", "A calculation may also rest on runs that weren't added for it.", "Its runs, timed or not, include those on its pure end members."]}}